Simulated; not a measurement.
{"formula": "Mn2PdO6", "space_group": "P-31m", "property": "band gap", "method": {"name": "HSE06, without phonons or spin–orbit coupling", "program": "dft", "known_error": "In our tests on 44 magnetic insulators of 3d metals, HSE06 missed the measured gap, mostly an edge of absorption, by 0.7 eV on average, and was usually too wide."}, "notes": ["Whether the gap is direct is judged in the zone of the magnetic cell, which is twice as large as the crystal's primitive cell and folds its bands.", "Excitations within a partly filled d shell can absorb light far below this gap.", "The remaining notes are on the crystal's structure and ground state.", "r²SCAN+U+rVV10 can choose the wrong magnetic order, or give one to a crystal that really has none."], "structure": {"cell": {"a": 5.052, "c": 4.375}, "sites": [["Mn", "2c", "1/3", "2/3", 0], ["Pd", "1a", 0, 0, 0], ["O", "6k", 0.3462, 0, 0.2197]], "relaxed_in": "r²SCAN+U+rVV10 (U = 1.7 eV on Mn)", "starting_structure": "a calculated one from the Alexandria database"}, "values": {"band_gap_eV": 3.18, "gap_type": "indirect", "least_direct_gap_eV": 3.41, "sizes_of_the_largest_moments_within_atomic_spheres_μB": {"Mn": 2.68}}, "ground_state": {"method": "r²SCAN+U+rVV10", "program": "dft", "energy_above_hull_meV_per_atom": 78, "band_gap_eV": 1.98, "magnetic_order": "antiferromagnetic"}, "run_times": {"this_property": ["HSE06 single point with band energies (18 atoms, 48 k-points, bands at 3 k-points, spin-polarised): 46 s on 16 vCPUs (AMD EPYC)."]}}